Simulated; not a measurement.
{"formula": "Y4Te3Se", "space_group": "Cmmm", "property": "band gap", "method": {"name": "HSE06, without phonons or spin–orbit coupling, but for the values that name the coupling", "program": "dft", "known_error": "In our tests HSE06 closed several narrow gaps, of up to 0.3 eV, and an optical one of 0.75 eV. A zero can also be false where the real crystal has a lower symmetry."}, "notes": ["The calculation keeps the crystal's symmetry, so it could miss a gap that needs orbitals or charges to order, or atoms to pair."], "structure": {"cell": {"a": 8.592, "b": 12.114, "c": 4.261}, "sites": [["Y", "4g", 0.2212, 0, 0], ["Y", "4j", 0, 0.2325, 0.5], ["Te", "2c", 0.5, 0, 0.5], ["Te", "4e", 0.25, 0.25, 0], ["Se", "2d", 0, 0, 0.5]], "relaxed_in": "r²SCAN+rVV10", "starting_structure": "a calculated one from the Alexandria database"}, "values": {"band_gap_eV": 0.0, "band_gap_with_spin_orbit_eV": 0.0}, "ground_state": {"method": "r²SCAN+rVV10", "program": "dft", "energy_above_hull_meV_per_atom": 45, "band_gap_eV": 0.0, "band_gap_with_spin_orbit_eV": 0.0, "magnetic_order": "none"}, "notes_on_the_results": {"notes": ["When HSE06 is made self-consistent with spin–orbit coupling, there is still no gap."]}, "run_times": {"this_property": ["HSE06 single point with band energies (8 atoms, 105 k-points, bands at 13 k-points): 22 s on 16 vCPUs (AMD EPYC).", "r²SCAN+SOC single point with band energies (8 atoms, 120 k-points, with a search for the band edges over many further k-points): 35 s on 16 vCPUs (AMD EPYC).", "HSE06+SOC single point with band energies (8 atoms, 105 k-points, bands at 3 k-points): 2.5 min on 32 vCPUs (AMD EPYC).", "r²SCAN single point, 2 runs (8 atoms): 7 s (54 k-points) and 17 s (384 k-points) on 4 vCPUs (AMD EPYC).", "r²SCAN single point with band energies (8 atoms, 224 k-points, bands at 168 k-points): 9 s on 16 vCPUs (AMD EPYC).", "Together these used 98 vCPU-minutes."]}}